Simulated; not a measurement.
{"formula": "ZnMnGa4Se8", "space_group": "P-4", "property": "electronic permittivity and Born charges", "method": {"name": "HSE06 perturbation theory, with the ions held, on the structure from r²SCAN+rVV10, in its magnetic order and averaged over that order's domains", "program": "dft", "known_error": "In our tests of HSE06 on 15 magnetic insulators, beside four in which it gave no value or didn't finish, the electronic permittivity was typically 6% from the measured one, and no crystal's mean error was much over 10%, except in two compounds of Eu, whose values were 20 and 51% too high."}, "notes": ["The indices and the reflectance, at normal incidence, hold well below the gap and above the vibrations, and the polarisability is by Clausius and Mossotti's relation. A single permittivity is a mean over directions, and the single index and the reflectance follow from the mean electronic permittivity. The principal indices are listed lowest first, and the birefringence is their spread.", "Tensors have x along a and y in the plane of a and b, and a Born tensor is that of the atom at its site's listed position, with a row for each direction of the field. An element's sites are numbered in the structure's order.", "The structure's stability wasn't tested in HSE06.", "The remaining notes are on the crystal's structure and ground state.", "Without a U, the gap in r²SCAN+rVV10 of a compound with moments on an open d shell can be several times too narrow.", "r²SCAN+rVV10 can choose the wrong magnetic order, or give one to a crystal that really has none."], "structure": {"cell": {"a": 5.584, "c": 10.842}, "sites": [["Zn", "1a", 0, 0, 0], ["Mn", "1d", 0.5, 0.5, 0.5], ["Ga", "1b", 0, 0, 0.5], ["Ga", "1c", 0.5, 0.5, 0], ["Ga", "2g", 0, 0.5, 0.2478], ["Se", "4h", 0.2309, 0.2527, 0.6359], ["Se", "4h", 0.2423, 0.7345, 0.8678]], "relaxed_in": "r²SCAN+rVV10", "starting_structure": "a calculated one from the Materials Project"}, "values": {"electronic_permittivity": 6.4, "refractive_index": 2.53, "principal_refractive_indices": [2.52, 2.52, 2.548], "birefringence": 0.028, "reflectance_below_the_gap": 0.188, "electronic_polarisability_Å3_per_formula_unit": 51.9, "electronic_permittivity_tensor": [[6.35, 0, 0], [0, 6.35, 0], [0, 0, 6.49]], "born_charges_e": [{"site": "Zn", "mean": 2.1, "tensor": [[2.24, -0.36, 0], [0.36, 2.24, 0], [0, 0, 1.82]]}, {"site": "Mn", "mean": 1.88, "tensor": [[1.99, -0.34, 0], [0.34, 1.99, 0], [0, 0, 1.66]]}, {"site": "Ga1", "mean": 2.66, "tensor": [[2.62, 0.55, 0], [-0.55, 2.62, 0], [0, 0, 2.73]]}, {"site": "Ga2", "mean": 2.63, "tensor": [[2.67, 0.58, 0], [-0.58, 2.67, 0], [0, 0, 2.53]]}, {"site": "Ga3", "mean": 2.63, "tensor": [[2.4, -0.25, 0], [0.28, 2.48, 0], [0, 0, 3.01]]}, {"site": "Se1", "mean": -1.81, "tensor": [[-1.92, -0.36, -0.51], [-0.4, -1.64, 0.38], [-0.49, 0.32, -1.87]]}, {"site": "Se2", "mean": -1.83, "tensor": [[-1.7, 0.4, 0.38], [0.4, -1.95, 0.44], [0.38, 0.41, -1.82]]}]}, "ground_state": {"method": "r²SCAN+rVV10", "program": "dft", "energy_above_hull_meV_per_atom": 1, "magnetic_order": "antiferromagnetic"}, "run_times": {"this_property": ["HSE06 single point (28 atoms, 12 k-points, spin-polarised): 2.8 min on 16 vCPUs (AMD EPYC).", "HSE06 DFPT permittivity and Born charges with their ground state (28 atoms, 12 k-points, further k-points of its own for the field's response, spin-polarised): 2.2 h on 32 vCPUs (AMD EPYC).", "Together these used 72 vCPU-hours."]}}